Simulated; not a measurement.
{"formula": "TiVRhIn", "space_group": "F-43m", "property": "magnetocrystalline anisotropy and orbital moments", "method": {"name": "r²SCAN with spin–orbit coupling, by second variation with a local stand-in for r²SCAN's exchange–correlation kernel in the spins' response", "program": "dft", "known_error": "Our tests hardly cover such a crystal, and so don't give its error."}, "notes": ["The crystal and its order are cubic, so to second order in the coupling no direction is favoured. The fourth-order constant that is left isn't calculated.", "Orbital moments are means over a site's atoms, within atomic spheres, in second variation, and positive where parallel to the atom's spin.", "The finest k-mesh has 729 points, with 48 empty bands and a smearing of 0.1 eV.", "The remaining notes are on the crystal's structure and ground state.", "r²SCAN can choose the wrong magnetic order, or give one to a crystal that really has none."], "caution": "Some of these results are doubtful; see the notes after them.", "values": {"anisotropy_constant_MJ_per_m3": null, "spin_magnetisation_T": 0.55, "orbital_moments_μB": {"spins along a": {"Ti": 0.006, "V": -0.01, "Rh": -0.004}}}, "structure": {"cell": {"a": 6.352}, "sites": [["Ti", "4a", 0, 0, 0], ["V", "4c", 0.25, 0.25, 0.25], ["Rh", "4d", 0.75, 0.75, 0.75], ["In", "4b", 0.5, 0.5, 0.5]], "relaxed_in": "r²SCAN", "starting_structure": "a calculated one from the Alexandria database"}, "ground_state": {"method": "r²SCAN", "program": "dft", "energy_above_hull_meV_per_atom": 0, "magnetic_order": "ferromagnetic"}, "notes_on_the_results": {"notes": ["These values may be far off, even in sign, since it is an insulator whose Ti has 0 of one spin's d orbitals, and none of the other's, over 80% full.", "Spin–orbit coupling is added to the collinear state by second variation. In r²SCAN the spin moments within atomic spheres are Ti 0.23, V 2.36, Rh 0.04 μB. Without spin–orbit coupling, and on a rough k-mesh, the gap is about 0.1 eV.", "The remaining notes are on the crystal's structure and ground state.", "Calculated moments can open a gap as narrow as this crystal's in one that is really a metal, as r²SCAN's do in TaSe₂, though a real gap may also be wider."]}, "run_times": {"this_property": ["r²SCAN single point with force-theorem magnetic anisotropy (4 atoms, 9×9×9 k-mesh, spin-polarised): 75 s on 4 vCPUs (Intel Xeon)."]}}